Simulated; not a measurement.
{"formula": "K4Pb3O8", "space_group": "R-3m", "property": "Bader charges", "method": {"name": "r²SCAN, with Bader's analysis of the density", "program": "our DFT code", "known_error": "In our tests on over 100 crystals, our DFT code's and VASP's mean charges of an element differed by 0.01 e in the median, and by about 0.3 e at most, in perchlorates, where our DFT code's match a calculation with all the electrons."}, "notes": ["Sites are numbered by element in the order of the structure's list, and are given only where an element's atoms differ by 0.05 e or more.", "A Bader charge is not an oxidation state: in a salt it's usually smaller, and in an alloy it also counts how the atoms share the space.", "Our own script averages the atoms' charges, and gives any maximum of the density on a bond between two like atoms of a non-metal or metalloid to those atoms.", "The values leave out spin–orbit coupling."], "structure": {"cell": {"a": 6.838, "c": 19.762}, "sites": [["K", "3a", 0, 0, 0], ["K", "3b", 0, 0, 0.5], ["K", "6c", 0, 0, 0.3549], ["Pb", "9d", 0.5, 0, 0.5], ["O", "6c", 0, 0, 0.2262], ["O", "18h", 0.1468, 0.8532, 0.107]], "relaxed_in": "r²SCAN", "starting_structure": "a calculated one from the Alexandria database"}, "values": {"mean_charges_e": {"K": 0.84, "Pb": 2.01, "O": -1.17}, "charges_of_unlike_sites_e": {"K1": 0.84, "K2": 0.79, "K3": 0.86}, "mean_basin_volumes_Å3": {"K": 20.1, "Pb": 15.3, "O": 17.1}}, "ground_state": {"method": "r²SCAN", "program": "our DFT code", "energy_above_hull_meV_per_atom": 77, "magnetic_order": "none"}, "notes_on_the_results": {"notes": ["The remaining notes are on the crystal's structure and ground state.", "At its size, the gap in r²SCAN is typically 20 to 40% too narrow, by our tests, and can be under half the real one."]}, "run_times": {"this_property": ["Our DFT code, r²SCAN single point with Bader charges (15 atoms, 196 k-points): 31 s on 4 vCPUs (Intel Xeon)."]}}